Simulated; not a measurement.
{"material": "amorphous SiO₂/largely crystalline HfO₂ with an oxide layer of 50% Ce and 50% Sn", "family": "dipole layers between amorphous silica and largely crystalline hafnia", "design": {"dopant": "Sn", "codopant": "Ce", "share": 50}, "added_cations_1e14_per_cm2": {"Ce": 3.63, "Sn": 3.63}, "method": "Learned potentials made this structure. NEP89 quenched the two films, and PET-MAD relaxed them, and then, with every mass set to 25 u, melted the middle of the stack at 5000 K, held it at 3200 K for 4.5 ps, cooled it to 1400 K in 9 ps and then to 100 K, and relaxed it. r²SCAN at 500 eV (PAW, Γ point, dipole correction) then relaxed it for up to 12 steps, towards 0.12 eV/Å. Atoms tagged 0 stayed where the potentials put them, and those tagged 2 moved as one body. The undoped stacks' and crystalline oxides' values were calculated beforehand in the DFT code, with the same PAW files. A threshold shift is the vacuum step of a blank, which is the same stack with a layer of HfO₂, less this stack's.", "check_against_measurements": "This method missed its check: for six elements, differences between mean shifts were 0.32 V off, where 0.25 was allowed and predicting no change gives 0.44. That supports a large change's direction, and not its size. The other quantities are unchecked. No measured shift was compared for Ce. No measured shift was compared for Sn.", "limits": "There is no silicon channel, gate metal or fixed charge, and the layer was put at the interface by hand. The potentials have no explicit long-range electrostatics. PET-MAD's energies favour large dipoles more than r²SCAN's do, so it probably exaggerates differences between layers. The slab's free faces can set its gap. The melt's height is fixed by an assumed volume for each oxide, which the added thickness mostly repeats.", "note": "This is one small glass. Its step scatters from glass to glass by 0.6 to 1.2 V, depending on the layer, so only the mean of many is a prediction. A state's shares are as the DFT code divides it among the atoms, and another division would give other shares.", "zero_of_the_shifts": "The blank only adds HfO₂ to HfO₂, which should shift nothing, yet its vacuum step lies 0.26 ± 0.05 V from that of the stack with no layer, for an unknown cause. So the zero of these shifts is unsure by about that much, and those from the blank were mostly more negative than the measured ones.", "threshold_shift_of_all_cells_V": {"mean": -0.331, "standard_error": 0.055, "cells": 119, "mean_from_the_stack_with_no_layer": -0.073}, "r2SCAN": {"vacuum_step_hafnia_less_silica_eV": -0.68, "slab_gap_eV": 1.193, "highest_filled_state_shares": {"O": 0.95, "Si": 0.0, "Hf": 0.05, "Sn": 0.0, "Ce": 0.0}, "lowest_empty_state_shares": {"O": 0.55, "Si": 0.0, "Hf": 0.01, "Sn": 0.0, "Ce": 0.44}, "threshold_shift_V": -1.145, "largest_force_left_eV_per_angstrom": 1.703, "dopants": {"Ce": {"effective_coordination_number": 4.96, "oxygen_bond_angstrom": 2.226, "share_of_its_oxygens_on_Si": 0.17, "share_of_its_oxygens_on_Hf": 0.67}, "Sn": {"effective_coordination_number": 3.67, "oxygen_bond_angstrom": 1.976, "share_of_its_oxygens_on_Si": 0.38, "share_of_its_oxygens_on_Hf": 0.38}}, "Si_O_Si_bridges": 43, "oxygens_on_one_Si": 10, "O_O_bonds": 1}, "structure_from_the_learned_potentials": {"cell_angstrom": [10.5, 10.5, 30.0], "elements": "O Si O O O O O O Si Si O O O Si O O O Si O O Si O O O Si Si O Si Si Si Si O O O O O O Si Si O Si O Si O O O O O Si Si O O O Si O O O Si O O Si O Si O O Si Si O O O O O Hf O O O Hf O O O O O O O O O Hf O Hf O O O O O O O Hf O O O O O Hf O Hf O O O Hf O Hf Hf Hf O O O Hf O Hf Hf O O O Hf Hf O Hf O Hf O O Hf O O O Hf O Hf Hf Hf O Hf O O Sn O O Sn O Ce Ce O O O Ce O O O O Sn O O Ce O O O Sn O", "tags": "110000110001111101010001101100011000100010010101110001001001010101101000212111222211222212122122111221111212222212121111211221222122111112122111111111111111111111111111", "positions_angstrom": [[1.28, 2.895, 13.159], [0.839, 1.083, 9.581], [7.84, 9.416, 5.956], [8.157, 5.403, 7.745], [1.144, 0.239, 6.203], [3.814, 4.537, 5.943], [5.947, 8.863, 10.625], [6.611, 0.891, 10.033], [5.002, 1.686, 6.478], [2.759, 5.348, 6.906], [5.724, 2.92, 5.732], [7.629, 9.008, 12.642], [4.127, 10.429, 9.902], [6.737, 8.043, 11.744], [7.585, 6.955, 10.876], [5.125, 4.583, 12.698], [7.448, 3.324, 9.254], [9.17, 6.687, 10.761], [1.737, 1.59, 8.325], [5.595, 7.249, 12.64], [8.158, 5.497, 6.118], [0.932, 2.723, 6.005], [3.029, 6.828, 6.324], [9.329, 5.269, 9.93], [1.504, 1.536, 16.953], [9.995, 9.21, 9.008], [9.884, 8.115, 10.265], [1.991, 2.665, 11.76], [6.322, 9.556, 6.522], [4.019, 7.942, 6.94], [8.679, 4.283, 8.796], [4.937, 5.571, 10.367], [9.768, 6.327, 12.226], [1.177, 5.092, 6.805], [6.14, 9.698, 8.14], [0.122, 8.522, 5.96], [1.668, 10.46, 16.75], [4.744, 5.787, 8.802], [5.435, 4.437, 6.187], [9.903, 0.354, 9.058], [4.519, 4.24, 11.254], [5.652, 0.36, 5.862], [0.051, 3.935, 6.583], [9.666, 4.538, 14.215], [9.838, 3.474, 7.977], [5.166, 3.005, 10.452], [8.956, 8.503, 7.996], [1.568, 10.386, 10.424], [3.048, 10.456, 11.135], [6.182, 2.32, 9.409], [4.578, 7.365, 8.377], [5.369, 8.294, 6.108], [9.338, 4.465, 5.629], [5.863, 5.828, 13.465], [8.583, 6.984, 5.718], [2.973, 9.179, 6.85], [0.825, 2.338, 10.62], [1.333, 9.26, 6.807], [5.412, 1.902, 8.024], [3.047, 1.42, 11.838], [9.041, 8.372, 6.374], [5.254, 6.035, 14.924], [1.845, 1.586, 6.705], [0.483, 5.983, 16.352], [5.596, 4.886, 7.749], [9.023, 5.893, 13.644], [5.705, 10.087, 9.652], [3.397, 1.702, 6.296], [5.42, 0.241, 14.556], [3.217, 5.222, 8.489], [0.969, 8.95, 8.363], [6.674, 5.241, 5.488], [6.683, 7.79, 24.085], [3.916, 0.792, 18.95], [0.139, 6.052, 24.459], [6.911, 4.193, 18.82], [7.949, 9.982, 18.164], [9.506, 2.51, 20.868], [2.581, 9.548, 24.506], [5.386, 9.54, 24.455], [2.899, 4.293, 22.682], [0.18, 4.304, 22.495], [1.546, 2.533, 20.75], [6.631, 1.214, 18.655], [2.581, 6.042, 24.5], [8.155, 0.794, 22.694], [6.681, 0.791, 24.082], [7.827, 9.544, 24.512], [0.394, 4.338, 20.392], [0.186, 0.795, 22.498], [9.38, 4.254, 19.029], [0.131, 2.555, 24.449], [2.905, 0.793, 22.691], [1.475, 9.699, 19.758], [5.436, 7.785, 22.497], [8.158, 7.798, 22.701], [2.725, 9.276, 18.055], [1.532, 7.565, 18.438], [6.478, 8.423, 15.22], [5.429, 4.29, 22.489], [2.575, 2.547, 24.501], [6.789, 6.031, 20.754], [5.426, 0.727, 20.315], [9.68, 9.544, 20.885], [2.896, 2.667, 19.195], [0.188, 7.809, 22.506], [3.193, 9.259, 12.221], [8.152, 4.299, 22.689], [4.019, 6.042, 22.972], [7.822, 2.544, 24.5], [9.27, 6.048, 22.985], [1.432, 4.296, 24.079], [2.904, 6.066, 19.119], [5.434, 0.786, 22.494], [4.301, 4.265, 18.9], [5.384, 6.036, 24.451], [5.506, 7.772, 20.266], [9.198, 0.812, 18.9], [0.29, 7.884, 20.173], [8.124, 5.935, 19.215], [5.38, 2.543, 24.448], [8.992, 9.094, 16.571], [2.844, 8.293, 16.131], [1.437, 7.798, 24.089], [1.432, 0.797, 24.083], [4.214, 6.009, 20.804], [4.021, 9.543, 22.977], [7.827, 6.041, 24.51], [9.265, 2.548, 22.975], [9.5, 6.106, 20.822], [0.137, 9.556, 24.47], [4.016, 2.544, 22.971], [6.785, 2.543, 20.795], [3.964, 7.892, 18.977], [4.482, 9.529, 20.95], [8.13, 2.585, 19.352], [1.744, 4.36, 18.889], [6.677, 4.292, 24.077], [0.299, 0.787, 20.308], [9.274, 9.548, 22.989], [2.906, 7.796, 22.694], [5.618, 4.296, 20.441], [8.053, 5.82, 17.025], [1.467, 6.185, 20.592], [9.427, 7.162, 16.58], [1.11, 1.694, 18.538], [2.973, 2.292, 16.978], [2.243, 6.47, 15.749], [5.831, 3.256, 16.297], [4.538, 8.874, 14.804], [7.849, 9.93, 14.624], [9.184, 7.204, 14.569], [0.433, 2.305, 16.038], [4.27, 2.536, 20.83], [5.174, 1.325, 16.667], [9.258, 7.661, 18.719], [2.916, 3.967, 11.362], [6.712, 9.359, 19.662], [9.003, 1.178, 13.99], [2.322, 7.346, 11.956], [3.47, 5.702, 17.047], [4.505, 9.869, 16.87], [5.772, 5.265, 16.98], [2.68, 6.831, 13.85], [6.232, 6.792, 18.486], [7.45, 5.555, 13.389], [10.196, 2.671, 14.294], [7.293, 0.396, 16.486]]}, "structure_after_r2SCAN": {"cell_angstrom": [10.5, 10.5, 30.0], "elements": "O Si O O O O O O Si Si O O O Si O O O Si O O Si O O O Si Si O Si Si Si Si O O O O O O Si Si O Si O Si O O O O O Si Si O O O Si O O O Si O O Si O Si O O Si Si O O O O O Hf O O O Hf O O O O O O O O O Hf O Hf O O O O O O O Hf O O O O O Hf O Hf O O O Hf O Hf Hf Hf O O O Hf O Hf Hf O O O Hf Hf O Hf O Hf O O Hf O O O Hf O Hf Hf Hf O Hf O O Sn O O Sn O Ce Ce O O O Ce O O O O Sn O O Ce O O O Sn O", "tags": "110000110001111101010001101100011000100010010101110001001001010101101000212111222211222212122122111221111212222212121111211221222122111112122111111111111111111111111111", "positions_angstrom": [[1.366, 3.027, 13.134], [0.838, 1.098, 9.584], [7.84, 9.416, 5.956], [8.157, 5.403, 7.745], [1.144, 0.239, 6.203], [3.814, 4.537, 5.943], [5.935, 8.88, 10.622], [6.64, 0.883, 10.024], [5.002, 1.686, 6.478], [2.759, 5.348, 6.906], [5.724, 2.92, 5.732], [7.712, 9.085, 12.567], [4.136, 10.475, 9.874], [6.803, 8.104, 11.712], [7.615, 6.973, 10.871], [5.229, 4.634, 12.686], [7.448, 3.324, 9.254], [9.196, 6.686, 10.745], [1.737, 1.59, 8.325], [5.682, 7.306, 12.637], [8.158, 5.497, 6.118], [0.932, 2.723, 6.005], [3.029, 6.828, 6.324], [9.336, 5.264, 9.929], [1.762, 1.717, 16.913], [9.995, 9.21, 9.008], [9.906, 8.112, 10.26], [2.044, 2.714, 11.726], [6.322, 9.556, 6.522], [4.019, 7.942, 6.94], [8.679, 4.283, 8.796], [4.984, 5.582, 10.359], [9.809, 6.325, 12.204], [1.177, 5.092, 6.805], [6.14, 9.698, 8.14], [0.122, 8.522, 5.96], [1.98, 10.652, 16.674], [4.744, 5.787, 8.802], [5.435, 4.437, 6.187], [9.903, 0.354, 9.058], [4.596, 4.256, 11.254], [5.652, 0.36, 5.862], [0.051, 3.935, 6.583], [9.754, 4.652, 14.303], [9.838, 3.474, 7.977], [5.218, 2.995, 10.487], [8.956, 8.503, 7.996], [1.58, 10.41, 10.425], [3.066, 10.496, 11.11], [6.192, 2.31, 9.405], [4.578, 7.365, 8.377], [5.369, 8.294, 6.108], [9.338, 4.465, 5.629], [5.946, 5.889, 13.449], [8.583, 6.984, 5.718], [2.973, 9.179, 6.85], [0.862, 2.37, 10.613], [1.333, 9.26, 6.807], [5.412, 1.902, 8.024], [3.069, 1.447, 11.846], [9.041, 8.372, 6.374], [5.3, 6.107, 14.898], [1.845, 1.586, 6.705], [0.718, 6.21, 16.336], [5.596, 4.886, 7.749], [9.12, 5.987, 13.659], [5.706, 10.102, 9.64], [3.397, 1.702, 6.296], [5.628, 0.369, 14.485], [3.217, 5.222, 8.489], [0.969, 8.95, 8.363], [6.674, 5.241, 5.488], [7.006, 7.99, 24.059], [4.213, 0.996, 18.887], [0.463, 6.251, 24.432], [7.256, 4.332, 18.8], [8.198, 10.221, 18.074], [9.82, 2.703, 20.836], [2.905, 9.747, 24.48], [5.71, 9.739, 24.429], [3.223, 4.492, 22.656], [0.504, 4.503, 22.469], [1.872, 2.701, 20.712], [6.913, 1.419, 18.62], [2.905, 6.242, 24.473], [8.479, 0.993, 22.668], [7.005, 0.99, 24.056], [8.151, 9.744, 24.485], [0.733, 4.493, 20.386], [0.51, 0.994, 22.472], [9.774, 4.36, 18.933], [0.455, 2.755, 24.423], [3.229, 0.992, 22.664], [1.787, 9.889, 19.724], [5.76, 7.984, 22.47], [8.482, 7.997, 22.674], [3.018, 9.465, 17.981], [1.856, 7.753, 18.447], [6.653, 8.531, 15.194], [5.752, 4.489, 22.463], [2.899, 2.746, 24.474], [7.104, 6.3, 20.53], [5.712, 0.972, 20.271], [9.982, 9.721, 20.842], [3.172, 2.841, 19.127], [0.512, 8.008, 22.48], [3.252, 9.292, 12.182], [8.476, 4.498, 22.662], [4.343, 6.241, 22.946], [8.146, 2.744, 24.474], [9.594, 6.247, 22.958], [1.755, 4.496, 24.052], [3.2, 6.272, 19.106], [5.758, 0.986, 22.468], [4.638, 4.407, 18.81], [5.708, 6.235, 24.424], [5.701, 8.109, 20.33], [9.484, 0.986, 18.858], [0.602, 8.078, 20.156], [8.613, 6.011, 19.101], [5.704, 2.742, 24.421], [9.204, 9.304, 16.509], [3.054, 8.412, 16.083], [1.761, 7.997, 24.062], [1.756, 0.996, 24.057], [4.571, 6.194, 20.757], [4.345, 9.743, 22.951], [8.151, 6.24, 24.483], [9.589, 2.747, 22.949], [9.8, 6.241, 20.795], [0.461, 9.755, 24.443], [4.34, 2.743, 22.944], [7.081, 2.716, 20.776], [4.334, 8.062, 18.893], [4.737, 9.786, 20.905], [8.441, 2.738, 19.335], [2.075, 4.556, 18.891], [7.001, 4.491, 24.051], [0.597, 0.955, 20.273], [9.598, 9.747, 22.963], [3.23, 7.995, 22.667], [5.889, 4.414, 20.382], [8.19, 6.199, 17.038], [1.789, 6.38, 20.587], [9.676, 7.402, 16.499], [1.385, 1.854, 18.503], [3.22, 2.497, 16.926], [2.489, 6.583, 15.685], [6.108, 3.475, 16.191], [4.735, 8.978, 14.7], [8.021, 10.076, 14.524], [9.344, 7.34, 14.514], [0.656, 2.468, 16.024], [4.579, 2.756, 20.765], [5.387, 1.448, 16.552], [9.653, 7.768, 18.653], [2.994, 4.002, 11.35], [6.966, 9.5, 19.535], [9.184, 1.332, 13.897], [2.419, 7.39, 11.898], [3.691, 5.88, 17.045], [4.775, 9.978, 16.833], [5.953, 5.325, 16.913], [2.794, 6.87, 13.776], [6.575, 6.665, 19.035], [7.539, 5.637, 13.463], [10.335, 2.801, 14.31], [7.516, 0.62, 16.391]]}, "run_times": ["melt and quench of 2 cells with the learned potential PET-MAD, 64 runs (168 atoms): 2,200 to 5,643 s each on 4 vCPUs (AMD EPYC, Intel Xeon).", "r²SCAN relaxation, 127 runs (168 atoms): 482 to 7,716 s each on 16 vCPUs (AMD EPYC, Intel Xeon).", "HSE06 single point, 4 runs (168 atoms): 494 to 1,278 s each on 16 vCPUs (AMD EPYC, Intel Xeon)."]}